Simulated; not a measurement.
{"material": "amorphous Si₇₀B₃₀ oxynitride with 9% N", "family": "silicate glasses and oxynitrides", "design": {"base": "Si", "second": "B", "second_percent": 30, "third": null, "third_percent": 0, "fourth": null, "fourth_percent": 0, "nitrogen": 9}, "nominal_atomic_percent": {"B": 10.83, "N": 5.75, "O": 58.15, "Si": 25.27}, "method": "One cell of this glass, which learned potentials quenched from the melt and DFT then relaxed. One cell's values scatter about the glass's. Springs kept the hot anions from pairing. So fast a quench leaves more disorder than a real glass has, and the composition may really crystallise or unmix. VASP then calculated the cells in r²SCAN+rVV10 at one k-point, without spin. A cell counts as relaxed if no force is over 0.15 eV/Å. A learned potential proposes how the ions follow a strain or a field, and directions in which it slides are pinned. That can leave one cell's modulus a fifth too high. The moduli are Voigt's averages, an upper bound. Neighbours are counted within 1.32 times the cation's usual distance to its three nearest anions, and their means are over the cations. The mean bond length averages each kind of bond's median. The formation energy is from the elements' crystals and molecules, whose runs had their own cutoff and k-meshes, with no correction. The electrons' responses are plain r²SCAN's. The spectrum is of independent electrons on a finer mesh, with the empty bands raised by HSE06's shift. Tauc's line is fitted where α is 30,000 to 200,000 per cm, and no gap is given where it ends well below the cells' lowest transitions. The index is at 633 nm, from ε∞ in a finite field, with that spectrum's dispersion.", "check_against_measurements": {"summary": "Against measurements on dense films and bulk glasses of oxides and oxynitrides, this method's mean error, and its root-mean-square error in a change, were: density 1% low and 5% (45 cases); Young's modulus 18% low and 21% (29 cases); index 1% high and 3% (34 cases); dielectric constant κ 3% low and 37% (76 cases); Tauc gap 13% low and 23% (31 cases, and 1 with no value). Over amorphous materials of all sorts, they were 1% high and 2% for 50 bond lengths, and 1% high and 13% for 53 coordination numbers. No formation energy or thermal conductivity was compared.", "properties": {"density": {"bar": "met", "least_change_taken_as_resolved": "12%"}, "Young's modulus": {"bar": "missed, with an error in a change of 21% (23% among films), against a bar of 11% and 64% for predicting no change", "least_change_taken_as_resolved": "26%"}, "refractive index": {"bar": "missed, with an error in a change of 4.1% among films, against a bar of 3.5% and 19% for predicting no change", "least_change_taken_as_resolved": "7%"}, "dielectric constant κ": {"bar": "missed, with an error in a change of 37% (45% among films), against a bar of 15% and 90% for predicting no change", "least_change_taken_as_resolved": "57%"}, "Tauc gap": {"bar": "missed, with an error in a change of 23%, against a bar of 9% and 39% for predicting no change", "least_change_taken_as_resolved": "26%"}, "mean bond length": {"bar": "missed, with an error in a change of 2.7% among films, against a bar of 2% and 22% for predicting no change", "least_change_taken_as_resolved": "4%"}, "mean coordination number": {"bar": "missed, with an error in a change of 13% (15% among films), against a bar of 10% and 69% for predicting no change", "least_change_taken_as_resolved": "17%"}}}, "atoms_in_the_cell": {"B": 10, "N": 6, "O": 56, "Si": 25}, "density_g_per_cm3": 2.203, "youngs_modulus_gpa": 62.419, "mean_coordination": 3.714, "mean_bond_length_angstrom": 1.579, "formation_energy_ev_per_atom": -2.648, "static_dielectric_constant": 3.919, "refractive_index": 1.508, "tauc_gap_ev": 6.776, "bulk_modulus_gpa": 49.333, "shear_modulus_gpa": 24.21, "electronic_dielectric_constant": 2.246, "hse06_gap_between_levels_at_gamma_ev": 6.431, "failures": [], "structure_from_the_learned_potential": {"cubic_cell_side_angstrom": 11.045, "positions_angstrom": {"B": [[3.504, 0.268, 7.744], [7.375, 10.137, 9.366], [10.118, 2.339, 1.674], [2.203, 7.365, 0.112], [5.57, 0.113, 3.27], [3.905, 7.878, 6.646], [6.176, 7.224, 7.943], [0.301, 9.518, 4.39], [9.564, 4.642, 10.478], [5.945, 11.034, 7.57]], "N": [[3.849, 8.426, 5.3], [3.104, 4.119, 3.702], [10.969, 4.234, 10.227], [8.741, 9.989, 9.9], [1.444, 9.167, 3.567], [3.821, 8.005, 2.882]], "O": [[5.99, 0.524, 6.312], [10.534, 3.68, 7.421], [5.28, 5.902, 2.005], [1.988, 7.352, 9.828], [10.104, 8.099, 0.645], [8.855, 10.215, 1.596], [3.112, 6.488, 0.645], [9.032, 8.482, 6.919], [10.955, 3.418, 1.772], [9.24, 5.64, 0.307], [8.507, 3.952, 9.94], [1.541, 2.751, 8.715], [6.283, 9.761, 10.079], [5.834, 9.839, 3.535], [0.327, 8.122, 8.041], [8.515, 6.931, 4.895], [7.207, 6.651, 7.238], [4.505, 1.072, 0.322], [0.627, 5.908, 1.083], [3.367, 0.653, 6.436], [9.466, 4.513, 4.779], [8.659, 1.465, 9.182], [10.168, 10.608, 7.631], [4.879, 3.18, 1.777], [6.257, 7.251, 9.314], [7.612, 8.098, 0.444], [2.949, 10.411, 1.511], [4.643, 0.748, 4.058], [3.423, 5.084, 5.896], [6.193, 0.822, 2.276], [10.045, 1.414, 2.677], [7.663, 5.344, 2.974], [5.696, 4.785, 4.452], [0.328, 9.175, 5.711], [4.737, 10.944, 8.237], [5.03, 8.104, 0.529], [0.83, 4.582, 5.437], [2.764, 1.811, 2.267], [9.938, 6.47, 2.806], [7.141, 10.639, 8.109], [5.124, 7.767, 7.272], [0.366, 10.536, 1.557], [2.408, 0.248, 8.551], [10.246, 10.165, 3.894], [6.154, 7.321, 4.026], [6.823, 2.232, 0.064], [2.343, 3.982, 0.974], [9.827, 5.997, 6.856], [9.346, 2.121, 0.58], [2.749, 7.5, 7.284], [2.004, 1.36, 10.907], [4.724, 2.76, 5.698], [0.013, 0.674, 9.669], [1.24, 5.487, 8.185], [1.858, 6.628, 4.321], [1.658, 8.336, 0.889]], "Si": [[4.669, 1.158, 5.605], [10.207, 6.589, 1.216], [2.619, 8.039, 4.099], [10.509, 9.118, 7.086], [5.046, 8.489, 4.002], [9.664, 0.162, 9.06], [5.655, 1.871, 1.128], [8.294, 2.423, 10.44], [8.94, 5.77, 3.862], [4.34, 4.113, 4.946], [10.409, 4.663, 6.12], [1.622, 9.575, 1.893], [0.784, 4.327, 0.716], [6.181, 5.844, 3.343], [1.485, 1.269, 9.401], [3.27, 3.351, 2.184], [10.085, 10.857, 2.434], [8.598, 7.001, 6.499], [8.864, 9.132, 0.374], [0.556, 4.051, 8.627], [3.037, 0.87, 0.973], [4.287, 7.099, 1.539], [1.566, 7.095, 8.312], [2.183, 5.128, 4.8], [6.265, 8.237, 10.6]]}}, "structure_relaxed_by_dft": {"cubic_cell_side_angstrom": 11.05, "positions_angstrom": {"B": [[3.498, 0.256, 7.747], [7.377, 10.147, 9.382], [10.126, 2.354, 1.67], [2.19, 7.364, 0.117], [5.582, 0.106, 3.269], [3.907, 7.881, 6.653], [6.186, 7.237, 7.948], [0.303, 9.527, 4.393], [9.566, 4.648, 10.469], [5.946, 11.034, 7.578]], "N": [[3.857, 8.431, 5.307], [3.102, 4.135, 3.69], [10.973, 4.24, 10.219], [8.745, 9.991, 9.913], [1.445, 9.177, 3.566], [3.827, 8.013, 2.886]], "O": [[5.987, 0.535, 6.325], [10.55, 3.663, 7.418], [5.282, 5.914, 2.009], [1.986, 7.33, 9.835], [10.101, 8.113, 0.665], [8.857, 10.237, 1.608], [3.093, 6.489, 0.671], [9.046, 8.477, 6.918], [10.96, 3.439, 1.765], [9.246, 5.644, 0.3], [8.51, 3.953, 9.934], [1.554, 2.75, 8.724], [6.289, 9.791, 10.113], [5.844, 9.836, 3.535], [0.329, 8.115, 8.049], [8.533, 6.926, 4.897], [7.21, 6.653, 7.234], [4.512, 1.075, 0.328], [0.628, 5.923, 1.066], [3.364, 0.64, 6.435], [9.465, 4.5, 4.782], [8.666, 1.456, 9.188], [10.183, 10.601, 7.644], [4.881, 3.182, 1.781], [6.292, 7.292, 9.316], [7.602, 8.122, 0.469], [2.954, 10.415, 1.517], [4.653, 0.742, 4.059], [3.424, 5.094, 5.889], [6.203, 0.822, 2.275], [10.052, 1.432, 2.679], [7.668, 5.346, 2.976], [5.699, 4.773, 4.447], [0.334, 9.168, 5.713], [4.735, 10.933, 8.242], [5.012, 8.1, 0.511], [0.829, 4.594, 5.433], [2.767, 1.814, 2.266], [9.948, 6.452, 2.803], [7.142, 10.629, 8.115], [5.119, 7.762, 7.288], [0.364, 10.553, 1.561], [2.404, 0.244, 8.555], [10.256, 10.183, 3.901], [6.153, 7.316, 4.043], [6.833, 2.24, 0.069], [2.345, 3.983, 0.958], [9.827, 5.982, 6.865], [9.358, 2.132, 0.573], [2.746, 7.505, 7.284], [2.011, 1.355, 10.913], [4.702, 2.757, 5.695], [0.014, 0.679, 9.679], [1.245, 5.48, 8.174], [1.86, 6.646, 4.332], [1.648, 8.354, 0.875]], "Si": [[4.663, 1.155, 5.604], [10.207, 6.595, 1.213], [2.623, 8.055, 4.105], [10.523, 9.113, 7.089], [5.051, 8.493, 4.009], [9.674, 0.153, 9.071], [5.664, 1.875, 1.129], [8.302, 2.425, 10.442], [8.949, 5.761, 3.864], [4.335, 4.115, 4.939], [10.415, 4.652, 6.122], [1.619, 9.584, 1.891], [0.785, 4.338, 0.7], [6.185, 5.845, 3.347], [1.487, 1.266, 9.408], [3.268, 3.358, 2.173], [10.091, 10.879, 2.444], [8.605, 6.995, 6.504], [8.862, 9.148, 0.392], [0.562, 4.047, 8.627], [3.041, 0.867, 0.975], [4.283, 7.106, 1.539], [1.572, 7.088, 8.315], [2.181, 5.139, 4.793], [6.264, 8.259, 10.616]]}}, "run_times": ["melt and quench on the learned potential PET-MAD-S 1.6 (with VASP's single points, to correct its pressure), 6 runs (97 to 102 atoms): 6,270 to 7,339 s each on 4 vCPUs (AMD EPYC).", "r²SCAN+rVV10 relaxation in VASP, 6 runs (97 to 102 atoms): 281 to 526 s each on 16 vCPUs (AMD EPYC, Intel Xeon).", "r²SCAN response to a field in VASP, 4 runs (97 atoms): 959 to 1,463 s each on 16 vCPUs (AMD EPYC).", "r²SCAN response to a field in VASP (again, by damped steps, as the Born charges had missed their sum rule), 4 runs (97 atoms): 1,125 to 2,154 s each on 16 vCPUs (AMD EPYC, Intel Xeon).", "r²SCAN+rVV10 force constants in VASP, 4 runs (97 atoms): 374 to 631 s each on 16 vCPUs (AMD EPYC, Intel Xeon).", "r²SCAN+rVV10 elastic constants in VASP, 6 runs (97 to 102 atoms): 507 to 1,353 s each on 16 vCPUs (AMD EPYC, Intel Xeon).", "HSE06 levels in VASP, 4 runs (97 atoms): 107 to 166 s each on 16 vCPUs (AMD EPYC, Intel Xeon).", "r²SCAN optical spectrum in VASP, 4 runs (97 atoms): 411 to 526 s each on 16 vCPUs (AMD EPYC, Intel Xeon)."]}